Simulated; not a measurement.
{"material": "Hf0.75Zr0.25O2 with Ga on 6.25% of the cation sites and compensating vacancies on 1.56% of the O sites, stress-free", "series": ["Fluorite oxides with 2 Ga on cation sites and 1 anion vacancy, in a cell of 32 formula units, stress-free: the host changes", "Hf0.75Zr0.25O2 with 2 X on cation sites and 1 anion vacancy, in a cell of 32 formula units, stress-free: the element X changes", "Hf0.75Zr0.25O2 with 2n Ga on cation sites and n anion vacancies, in a cell of 32 formula units, stress-free: the number n changes"], "method": "Plane-wave PAW DFT in our DFT code, with static nuclei, in a neutral periodic cell of 32 formula units, Hf23Zr7Ga2O63. Structures were searched with the learned potential PET-MAD, which also proposed the steps, and relaxed on r²SCAN+rVV10's forces at the k-point (¼, ¼, ¼). Values in r²SCAN, PBEsol and LDA are each relaxed again in that functional, on its own lattice, and HSE06's are single points on the r²SCAN+rVV10 structures. Energies, gaps and charges are taken on four k-points that include Γ, after a search for lower electronic states, which also tries spin in the main method, and in the others if the gap is narrow. A gap is between the last filled and the first empty level there, a defect's included. The smooth cutoff is centred at 570 eV, or 510 eV in HSE06. The cell's edges are free and its angles held, but for the monoclinic phase's own. The polar phase's long axis is a, its polar and spacer layers alternate along b, and its polar axis is c. Space groups are those of the pure oxides. Each phase was tested for a plateau by relaxing its atoms further, towards 0.001 eV/Å, and then its cell if they moved, and any fall of over 0.5 meV per formula unit was kept. The cations are in one fixed quasi-random arrangement. Coordinations are Hoppe's effective ones, with their weighted bond lengths. PET-MAD tried each compensating vacancy or guest anion on each site in turn, separately in each stress-free phase. The search for the tetragonal phase leans against forms in which Hf and Zr lose their eighth bond, and of two searches for a sevenfold phase, one that keeps it whole is preferred to one that half collapses. Two cells' levels are lined up by the mean electrostatic potential at their O atoms. There is no vibrational, surface or interface energy.", "known_errors": ["The checks against measurements give mean differences, for r²SCAN+rVV10 unless another method is named. Our marks were set beforehand. A value's is in brackets, and changes between compositions or stresses have to be within 50% of their size, with 80% going the right way.", "The polar phase's lattice constants, against measured ones of HfO2 with Ce, Y or Zr and of ZrO2: 0.6% off on 16 values (mark 1%). This met our marks.", "The HSE06 gap, against a film of Hf0.5Zr0.5O2: 6% too high on 1 value (mark 10%). This met our marks.", "The tetragonal phase's energy over the monoclinic's at 0 K, against the heats of that change in hot HfO2 and ZrO2: 28% too high on 2 values (mark 30%); the change is 98% off. This missed our marks.", "Whether the dopants with which one lab found a high remanent polarisation (Y, La, Sr, Ba, Nd, Sm and Er) favour polar over monoclinic HfO2, at 6.25%, more than those with a low one (Al, Ga, In, Mg, Co and Ni): 42 of 42 pairs go the right way. This met our marks. The order within either group wasn't tested.", "Which way HfO2's phases move with more Y, Sr, Ba, Mg or Ce, against experiment: 5 of 6 go the right way. This met our marks. The wrong one is Mg's.", "Other dopants weren't checked, nor the effects of vacancies or strain.", "VASP's r²SCAN+rVV10 differs by 6% on 23 energies (of 36 meV per formula unit on average).", "In undoped crystals, on 33 energies (of 47 meV per formula unit on average), the differences from the RPA are 6% for r²SCAN+rVV10, 33% for r²SCAN, 13% for PBEsol, 35% for LDA and 50% for HSE06.", "A doped cell's stress-free phases are searched twice, the second time harder. So a lower form may remain.", "Another quasi-random arrangement of the dopants changed 84 energies between phases by 24% on average, and 28 meV per formula unit at most."], "doubts": ["Some of these results are doubtful; see the notes after them."], "energy_over_the_polar_phase_meV_per_formula_unit": {"monoclinic (P2₁/c)": {"r²SCAN+rVV10": -38.8, "r²SCAN": -55.5, "PBEsol": -54.5, "LDA": -42.3, "HSE06": -65.7, "methods_agree_on_the_sign": "yes"}, "antipolar orthorhombic (Pbca)": {"r²SCAN+rVV10": -6.7, "r²SCAN": -1.9, "PBEsol": -4.7, "LDA": -7.0, "HSE06": 2.1, "methods_agree_on_the_sign": "no"}, "tetragonal (P4₂/nmc)": {"r²SCAN+rVV10": 22.4, "r²SCAN": 13.7, "PBEsol": 11.9, "LDA": 8.8, "HSE06": 20.5, "methods_agree_on_the_sign": "yes"}, "non-polar orthorhombic (Pbcn)": {"r²SCAN+rVV10": 69.5, "r²SCAN": 30.9, "PBEsol": 67.4, "HSE06": 10.3, "methods_agree_on_the_sign": "yes among these, but there is no value in LDA"}}, "lowest_of_these": {"r²SCAN+rVV10": "monoclinic", "r²SCAN": "monoclinic", "PBEsol": "monoclinic", "LDA": "monoclinic", "HSE06": "monoclinic"}, "r²SCAN+rVV10_over_the_polar_phase_in_two_other_quasi_random_arrangements_searched_once_meV_per_formula_unit": [{"monoclinic": -39.1, "antipolar": -28.5, "tetragonal": 30.0, "Pbcn": 47.9}, {"monoclinic": -43.2, "antipolar": -12.9, "tetragonal": 17.1, "Pbcn": 64.4}], "changes": {"from": "Hf0.75Zr0.25O2, stress-free", "the monoclinic (P2₁/c) phase's energy over the polar phase's, in meV per formula unit": {"r²SCAN+rVV10": 2.7, "r²SCAN": 3.2, "PBEsol": 4.1, "LDA": 4.5, "HSE06": 1.8, "methods_agree_on_the_sign": "too close to tell"}, "the antipolar orthorhombic (Pbca) phase's energy over the polar phase's, in meV per formula unit": {"r²SCAN+rVV10": 11.6, "r²SCAN": 12.6, "PBEsol": 10.7, "LDA": 10.3, "HSE06": 14.1, "methods_agree_on_the_sign": "yes"}, "the tetragonal (P4₂/nmc) phase's energy over the polar phase's, in meV per formula unit": {"r²SCAN+rVV10": -45.1, "r²SCAN": -55.7, "PBEsol": -50.9, "LDA": -44.9, "HSE06": -45.1, "methods_agree_on_the_sign": "yes"}, "the non-polar orthorhombic (Pbcn) phase's energy over the polar phase's, in meV per formula unit": {"r²SCAN+rVV10": -7.8, "r²SCAN": -2.7, "PBEsol": -6.8, "HSE06": 2.9, "methods_agree_on_the_sign": "no among these, but there is no value in LDA"}, "the polar phase's gap, in eV": {"r²SCAN+rVV10": -0.61, "r²SCAN": -0.56, "PBEsol": -0.49, "LDA": -0.52, "HSE06": -0.62, "methods_agree_on_the_sign": "yes"}, "the polar phase's last filled and first empty levels, in eV": {"HSE06": [0.04, -0.57]}}, "phases": {"polar orthorhombic (Pca2₁)": {"search": "PET-MAD relaxed 91 starts, of which 91 kept this phase, and r²SCAN+rVV10 refined 14.", "r²SCAN+rVV10": {"a_b_c_A": [5.236, 5.015, 5.05], "volume_per_cation_site_A3": 33.15, "by_element": {"Ga": {"coordination": 5.0, "bond_A": 1.966, "bader_charge_e": 2.01}, "Hf": {"coordination": 6.6, "bond_A": 2.126, "bader_charge_e": 2.73}, "Zr": {"coordination": 6.6, "bond_A": 2.134, "bader_charge_e": 2.68}, "O": {"coordination": 3.3, "bond_A": 2.118, "bader_charge_e": -1.36}}, "mean_anion_shifts_from_fluorite_A": {"tetragonal_along_a": 0.352, "polar_along_c": 0.251, "antipolar_along_c": 0.255}, "rms_shift_from_the_pure_phase_A": 0.12}, "r²SCAN": {"a_b_c_A": [5.257, 5.027, 5.064]}, "PBEsol": {"a_b_c_A": [5.231, 5.014, 5.047]}, "LDA": {"a_b_c_A": [5.181, 4.975, 5.004]}, "gap_eV": {"r²SCAN+rVV10": 4.07, "r²SCAN": 4.11, "PBEsol": 3.63, "LDA": 3.62, "HSE06": 5.2}, "lowest_sites_found": [{"what": "anion vacancy", "bonded_sites": ["Ga", "Hf", "Zr"], "nearest_dopant_A": 2.1}]}, "monoclinic (P2₁/c)": {"search": "PET-MAD relaxed 91 starts, of which 91 kept this phase, and r²SCAN+rVV10 refined 12.", "r²SCAN+rVV10": {"a_b_c_A": [5.284, 5.105, 5.156], "angles_deg": [90.0, 90.0, 99.2], "volume_per_cation_site_A3": 34.31, "by_element": {"Ga": {"coordination": 5.2, "bond_A": 1.989, "bader_charge_e": 2.0}, "Hf": {"coordination": 6.6, "bond_A": 2.122, "bader_charge_e": 2.72}, "Zr": {"coordination": 6.5, "bond_A": 2.125, "bader_charge_e": 2.68}, "O": {"coordination": 3.4, "bond_A": 2.117, "bader_charge_e": -1.35}}}, "r²SCAN": {"a_b_c_A": [5.312, 5.125, 5.157], "angles_deg": [90.0, 90.0, 99.4]}, "PBEsol": {"a_b_c_A": [5.283, 5.105, 5.154], "angles_deg": [90.0, 90.0, 99.5]}, "LDA": {"a_b_c_A": [5.228, 5.058, 5.119], "angles_deg": [90.0, 90.0, 99.5]}, "gap_eV": {"r²SCAN+rVV10": 4.25, "r²SCAN": 4.31, "PBEsol": 3.71, "LDA": 3.7, "HSE06": 5.39}, "last_filled_and_first_empty_levels'_shifts_from_the_polar_phase_eV": {"HSE06": [0.05, 0.23]}, "lowest_sites_found": [{"what": "anion vacancy", "bonded_sites": ["Ga", "Hf", "Zr"], "nearest_dopant_A": 2.1}]}, "antipolar orthorhombic (Pbca)": {"search": "PET-MAD relaxed 91 starts, of which 91 kept this phase, and r²SCAN+rVV10 refined 15.", "r²SCAN+rVV10": {"a_b_c_A": [5.209, 4.992, 5.055], "volume_per_cation_site_A3": 32.86, "by_element": {"Ga": {"coordination": 5.0, "bond_A": 1.986, "bader_charge_e": 2.0}, "Hf": {"coordination": 6.8, "bond_A": 2.132, "bader_charge_e": 2.73}, "Zr": {"coordination": 6.5, "bond_A": 2.134, "bader_charge_e": 2.68}, "O": {"coordination": 3.4, "bond_A": 2.122, "bader_charge_e": -1.36}}}, "r²SCAN": {"a_b_c_A": [5.219, 5.007, 5.07]}, "PBEsol": {"a_b_c_A": [5.206, 4.99, 5.052]}, "LDA": {"a_b_c_A": [5.165, 4.95, 5.007]}, "gap_eV": {"r²SCAN+rVV10": 4.1, "r²SCAN": 4.18, "PBEsol": 3.63, "LDA": 3.6, "HSE06": 5.25}, "last_filled_and_first_empty_levels'_shifts_from_the_polar_phase_eV": {"HSE06": [0.01, 0.06]}, "lowest_sites_found": [{"what": "anion vacancy", "bonded_sites": ["Ga", "Zr", "Zr"], "nearest_dopant_A": 2.1}]}, "tetragonal (P4₂/nmc)": {"search": "PET-MAD relaxed 91 starts, of which 91 kept this phase, and r²SCAN+rVV10 refined 18.", "r²SCAN+rVV10": {"a_b_c_A": [5.169, 5.054, 5.065], "volume_per_cation_site_A3": 33.08, "by_element": {"Ga": {"coordination": 4.2, "bond_A": 1.89, "bader_charge_e": 1.97}, "Hf": {"coordination": 6.5, "bond_A": 2.129, "bader_charge_e": 2.73}, "Zr": {"coordination": 6.6, "bond_A": 2.147, "bader_charge_e": 2.7}, "O": {"coordination": 3.2, "bond_A": 2.116, "bader_charge_e": -1.36}}, "rms_shift_from_the_pure_phase_A": 0.24, "share_of_Hf_and_Zr_with_eight_bonds_of_those_that_vacancies_allow": 0.69}, "r²SCAN": {"a_b_c_A": [5.201, 5.072, 5.088]}, "PBEsol": {"a_b_c_A": [5.172, 5.057, 5.074]}, "LDA": {"a_b_c_A": [5.118, 5.016, 5.032]}, "gap_eV": {"r²SCAN+rVV10": 4.65, "r²SCAN": 4.61, "PBEsol": 4.0, "LDA": 3.97, "HSE06": 5.82}, "last_filled_and_first_empty_levels'_shifts_from_the_polar_phase_eV": {"HSE06": [-0.08, 0.54]}, "lowest_sites_found": [{"what": "anion vacancy", "bonded_sites": ["Ga", "Hf", "Hf", "Hf"], "nearest_dopant_A": 2.1}]}, "non-polar orthorhombic (Pbcn)": {"search": "PET-MAD relaxed 91 starts, of which 91 kept this phase, and r²SCAN+rVV10 refined 16.", "r²SCAN+rVV10": {"a_b_c_A": [5.649, 4.927, 5.176], "volume_per_cation_site_A3": 36.02, "by_element": {"Ga": {"coordination": 5.3, "bond_A": 1.965, "bader_charge_e": 2.02}, "Hf": {"coordination": 5.8, "bond_A": 2.078, "bader_charge_e": 2.73}, "Zr": {"coordination": 5.6, "bond_A": 2.086, "bader_charge_e": 2.69}, "O": {"coordination": 2.9, "bond_A": 2.073, "bader_charge_e": -1.36}}}, "r²SCAN": {"a_b_c_A": [5.702, 4.917, 5.203]}, "PBEsol": {"a_b_c_A": [5.657, 4.925, 5.174]}, "gap_eV": {"r²SCAN+rVV10": 4.13, "r²SCAN": 4.18, "PBEsol": 3.78, "HSE06": 5.33}, "last_filled_and_first_empty_levels'_shifts_from_the_polar_phase_eV": {"HSE06": [-0.3, -0.17]}, "lowest_sites_found": [{"what": "anion vacancy", "bonded_sites": ["Ga", "Hf", "Zr"], "nearest_dopant_A": 2.0}]}}, "r²SCAN+rVV10_structure_of_the_polar_phase": {"cell_A": [[10.473, 0.0, 0.0], [0.0, 10.03, 0.0], [0.0, 0.0, 10.1]], "fractional_positions": {"Ga": "0.9989 0.0052 0.0073; 0.2251 0.4951 0.2663", "Hf": "0.0144 0.0081 0.5004; 0.9828 0.2364 0.7570; 0.0134 0.5072 0.5020; 0.9930 0.7438 0.2484; 0.2391 0.0154 0.7402; 0.2659 0.2478 0.0104; 0.2663 0.2438 0.4980; 0.2323 0.5086 0.7472; 0.2626 0.7360 0.4917; 0.5121 0.0098 0.9983; 0.4848 0.2477 0.2504; 0.4823 0.2463 0.7505; 0.5230 0.5091 0.9957; 0.5145 0.5097 0.4967; 0.4894 0.7415 0.2502; 0.4783 0.7424 0.7455; 0.7349 0.0096 0.2462; 0.7307 0.0094 0.7488; 0.7634 0.2420 0.9984; 0.7672 0.2418 0.4999; 0.7345 0.5120 0.7466; 0.7710 0.7465 0.9996; 0.7659 0.7421 0.4969", "Zr": "0.9865 0.2396 0.2468; 0.0209 0.5067 0.0041; 0.9835 0.7453 0.7492; 0.2345 0.0098 0.2466; 0.2735 0.7256 0.0146; 0.5154 0.0079 0.4965; 0.7399 0.5077 0.2498", "O": "0.1369 0.1485 0.1306; 0.1155 0.1424 0.3794; 0.1355 0.1495 0.6295; 0.1061 0.0979 0.8827; 0.0682 0.4070 0.1815; 0.1813 0.4096 0.4336; 0.0638 0.4095 0.6834; 0.1825 0.4040 0.9213; 0.1502 0.6276 0.1381; 0.1115 0.6435 0.3806; 0.1329 0.6440 0.6271; 0.1213 0.6551 0.8830; 0.0832 0.8956 0.1410; 0.1771 0.9041 0.4175; 0.0722 0.9096 0.6765; 0.3866 0.1121 0.1252; 0.3658 0.1063 0.3742; 0.3826 0.1077 0.6249; 0.3555 0.1137 0.8755; 0.3183 0.3519 0.1831; 0.4347 0.3384 0.4320; 0.3173 0.3435 0.6767; 0.4353 0.3417 0.9314; 0.4051 0.6198 0.1131; 0.3607 0.6001 0.3623; 0.3815 0.6074 0.6189; 0.3689 0.6024 0.8709; 0.3251 0.8451 0.1772; 0.4311 0.8367 0.4279; 0.3131 0.8427 0.6710; 0.4041 0.8570 0.9159; 0.6342 0.1450 0.1233; 0.6172 0.1460 0.3730; 0.6331 0.1464 0.6246; 0.6070 0.1435 0.8747; 0.5705 0.4111 0.1768; 0.6825 0.4103 0.4312; 0.5660 0.4137 0.6801; 0.6881 0.4119 0.9248; 0.6465 0.6440 0.1241; 0.6165 0.6437 0.3743; 0.6313 0.6476 0.6223; 0.6153 0.6508 0.8730; 0.5696 0.9086 0.1728; 0.6807 0.9081 0.4237; 0.5637 0.9104 0.6781; 0.6761 0.9086 0.9273; 0.8858 0.1010 0.1181; 0.8652 0.1044 0.3733; 0.8851 0.1061 0.6239; 0.8513 0.1157 0.8685; 0.8180 0.3383 0.1767; 0.9310 0.3411 0.4280; 0.8189 0.3412 0.6802; 0.9389 0.3360 0.9345; 0.8948 0.6121 0.1251; 0.8673 0.6083 0.3746; 0.8810 0.6073 0.6240; 0.8672 0.6090 0.8752; 0.8239 0.8437 0.1782; 0.9326 0.8439 0.4239; 0.8169 0.8441 0.6733; 0.9338 0.8529 0.9226"}}, "notes_on_the_results": {"doubts": ["The cell that is listed as tetragonal is so only on average. It has distorted with the cell's own period, and only 69% of the Hf and Zr that could have eight bonds keep them. An undistorted tetragonal phase would lie higher.", "In LDA, the Pbcn phase relaxed to a structure nearer to the polar phase. It ended 0.12 Å rms from the pure polar phase, with 0 atoms over 0.7 Å from its sites, and 6% of the way to the antipolar phase."]}, "run_times": ["one phase's search with PET-MAD, and its r²SCAN+rVV10 relaxations in our DFT code, 20 runs (95 atoms): 270 to 2,794 s each on 8 vCPUs (AMD EPYC, AMD EPYC 9755, Intel Xeon).", "tighter r²SCAN+rVV10 relaxations of the phases in our DFT code, 15 runs (95 atoms): 61 to 366 s each on 8 vCPUs (AMD EPYC 9755).", "r²SCAN+rVV10 single points in our DFT code, with a search for lower electronic states and Bader charges (95 atoms): 2,359 s on 8 vCPUs (AMD EPYC 9755).", "the phases, bands and saddle relaxed again in r²SCAN, in our DFT code, with steps from PET-MAD (95 atoms): 2,307 s on 8 vCPUs (AMD EPYC 9755).", "tighter r²SCAN relaxations of the phases in our DFT code (95 atoms): 573 s on 8 vCPUs (AMD EPYC 9755).", "r²SCAN single points in our DFT code, with a search for lower electronic states (95 atoms): 952 s on 8 vCPUs (AMD EPYC 9755).", "the phases, bands and saddle relaxed again in PBEsol, in our DFT code, with steps from PET-MAD (95 atoms): 2,144 s on 8 vCPUs (AMD EPYC 9755).", "tighter PBEsol relaxations of the phases in our DFT code (95 atoms): 382 s on 8 vCPUs (Intel Xeon 6975P-C).", "PBEsol single points in our DFT code, with a search for lower electronic states (95 atoms): 281 s on 8 vCPUs (AMD EPYC 9755).", "the phases, bands and saddle relaxed again in LDA, in our DFT code, with steps from PET-MAD (95 atoms): 3,635 s on 8 vCPUs (AMD EPYC 9755).", "tighter LDA relaxations of the phases in our DFT code (95 atoms): 155 s on 8 vCPUs (AMD EPYC 9755).", "LDA single points in our DFT code, with a search for lower electronic states (95 atoms): 208 s on 8 vCPUs (AMD EPYC 9755).", "HSE06 single points in our DFT code, with a search for lower electronic states, 2 runs (95 atoms): 84 to 87 s each on one H100.", "r²SCAN+rVV10 single points in our DFT code, with a search for lower electronic states, 3 runs (95 atoms): 201 to 376 s each on 8 vCPUs (AMD EPYC 9755)."]}